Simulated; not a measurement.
{"series": "on α-cristobalite SiO₂(101) with 4.9 single silanols per nm²: AlMe₂L binds at O–H and loses L as HL", "what_changes": "the ligand L", "about": "These values are gathered from the members' own records, and the series may have further members that aren't given here. A pair of members is compared in the methods that have both. The methods disagree on it if two put it in opposite orders, each by more than any stated margin, and it's otherwise too close to tell if one is within that margin. Signs are counted likewise. A percentage is null where the mean size is within the margin. Agreement between methods doesn't show that they're right.", "quantities": [{"quantity": "the barrier from the lowest earlier minimum on the surface to the saddle, in eV", "methods_and_checks": ["Plane-wave PAW DFT on slabs in VASP 6.6.1, with no zero-point terms. A learned potential proposed the structures, r²SCAN+rVV10 converged them, and any other method is a single point on those. This sort of step missed our check against measurements. Against 4 measured apparent activation energies, of silanes with silica's OH and of water with Al–CH₃, with zero-point terms added, r²SCAN+rVV10 was off by 0.27 eV on average (31% of their mean size), and too low in 2. On the same structures the error was 0.26 eV (30%) in HSE06-D3(BJ), 0.28 eV (33%) in rev-vdW-DF2, 0.48 eV (56%) in RPBE. Of 5 differences over 0.3 eV between those cases, r²SCAN+rVV10 had the right sign in 3, and was off by 0.45 eV (55%) on average. One reference was measured in supercritical CO₂, and one is our slope through two measured rates. No barrier of a metal precursor, or on a nitride, was checked. As a rough test of energies, one molecule's ligand exchanges in r²SCAN+rVV10 released this share of a whole cycle's measured heat, which includes the film's condensation: 72% for Al₂O₃. These checks, and any counts of repeated searches, are from calculations in our DFT code, another code. On our DFT code's structures for 81 cases, VASP's barriers and energies differed from that code's by a mean 0.016 eV in r²SCAN+rVV10 (1.4% of their mean size), by 0.009 eV or less in HSE06-D3(BJ) and RPBE (under 1%), and by 0.031 eV in rev-vdW-DF2 (3%). In the 38 quickest of 64 cases that were repeated whole, r²SCAN+rVV10's values differed by a median 0.013 eV (1%). But three of those searches ended with another path or site, and had values up to fourfold, or 1.5 eV, apart. RPBE has no dispersion term, so can put a state that dispersion binds, as it does a large adsorbed molecule, far too high. The methods' agreement is therefore also counted without it. A value “on a cluster” is a hybrid's on the slab, corrected to the named method on a cluster that is cut from it, and so isn't independent of that hybrid's."], "members": [{"member": "Cl (monomer)", "r²SCAN+rVV10": 0.65, "CCSD(T) on a cluster": 0.73, "HSE06-D3(BJ)": 0.69, "rev-vdW-DF2": 0.59, "RPBE": 0.78, "ωB97M-V on a cluster": 0.69}, {"member": "H (monomer)", "r²SCAN+rVV10": 0.6, "CCSD(T) on a cluster": 0.76, "HSE06-D3(BJ)": 0.69, "rev-vdW-DF2": 0.59, "RPBE": 0.58, "ωB97M-V on a cluster": 0.75}, {"member": "OiPr (monomer)", "r²SCAN+rVV10": 0.24, "HSE06-D3(BJ)": 0.26, "rev-vdW-DF2": 0.19, "RPBE": 0.26, "ωB97M-V on a cluster": 0.35}], "agreement": {"margin": 0.03, "all methods but CCSD(T) on a cluster and RPBE and ωB97M-V on a cluster": {"on_each_member's_sign": {"agree": 3, "disagree": 0}, "on_each_pair's_order": {"agree": 2, "disagree": 0, "too_close_to_tell": 1}}, "all methods": {"on_each_member's_sign": {"agree": 3, "disagree": 0}, "on_each_pair's_order": {"agree": 2, "disagree": 1}}, "HSE06-D3(BJ) against r²SCAN+rVV10": {"on_each_member's_sign": {"agree": 3, "disagree": 0}, "on_each_pair's_order": {"agree": 2, "disagree": 0, "too_close_to_tell": 1}, "mean_difference": 0.05, "mean_absolute_difference_as_percent_of_the_mean_size": 10.1, "mean_absolute_difference_in_changes_between_members_as_percent_of_their_mean_size": 17.1}, "rev-vdW-DF2 against r²SCAN+rVV10": {"on_each_member's_sign": {"agree": 3, "disagree": 0}, "on_each_pair's_order": {"agree": 2, "disagree": 0, "too_close_to_tell": 1}, "mean_difference": -0.04, "mean_absolute_difference_as_percent_of_the_mean_size": 8.1, "mean_absolute_difference_in_changes_between_members_as_percent_of_their_mean_size": 12.2}, "RPBE against r²SCAN+rVV10": {"on_each_member's_sign": {"agree": 3, "disagree": 0}, "on_each_pair's_order": {"agree": 3, "disagree": 0}, "mean_difference": 0.0433, "mean_absolute_difference_as_percent_of_the_mean_size": 11.4, "mean_absolute_difference_in_changes_between_members_as_percent_of_their_mean_size": 36.6}, "ωB97M-V on a cluster against r²SCAN+rVV10": {"on_each_member's_sign": {"agree": 3, "disagree": 0}, "on_each_pair's_order": {"agree": 2, "disagree": 1}, "mean_difference": 0.1, "mean_absolute_difference_as_percent_of_the_mean_size": 20.1, "mean_absolute_difference_in_changes_between_members_as_percent_of_their_mean_size": 26.8}, "CCSD(T) on a cluster against r²SCAN+rVV10": {"on_each_member's_sign": {"agree": 2, "disagree": 0}, "on_each_pair's_order": {"agree": 0, "disagree": 0, "too_close_to_tell": 1}, "mean_difference": 0.12, "mean_absolute_difference_as_percent_of_the_mean_size": 19.2, "mean_absolute_difference_in_changes_between_members_as_percent_of_their_mean_size": 160.0}}}, {"quantity": "the largest rise on the whole way from the reactants to the products, any desorption included, in eV", "methods_and_checks": ["Plane-wave PAW DFT on slabs in VASP 6.6.1, with no zero-point terms. A learned potential proposed the structures, r²SCAN+rVV10 converged them, and any other method is a single point on those. This sort of step missed our check against measurements. Against 4 measured apparent activation energies, of silanes with silica's OH and of water with Al–CH₃, with zero-point terms added, r²SCAN+rVV10 was off by 0.27 eV on average (31% of their mean size), and too low in 2. On the same structures the error was 0.26 eV (30%) in HSE06-D3(BJ), 0.28 eV (33%) in rev-vdW-DF2, 0.48 eV (56%) in RPBE. Of 5 differences over 0.3 eV between those cases, r²SCAN+rVV10 had the right sign in 3, and was off by 0.45 eV (55%) on average. One reference was measured in supercritical CO₂, and one is our slope through two measured rates. No barrier of a metal precursor, or on a nitride, was checked. As a rough test of energies, one molecule's ligand exchanges in r²SCAN+rVV10 released this share of a whole cycle's measured heat, which includes the film's condensation: 72% for Al₂O₃. These checks, and any counts of repeated searches, are from calculations in our DFT code, another code. On our DFT code's structures for 81 cases, VASP's barriers and energies differed from that code's by a mean 0.016 eV in r²SCAN+rVV10 (1.4% of their mean size), by 0.009 eV or less in HSE06-D3(BJ) and RPBE (under 1%), and by 0.031 eV in rev-vdW-DF2 (3%). In the 38 quickest of 64 cases that were repeated whole, r²SCAN+rVV10's values differed by a median 0.013 eV (1%). But three of those searches ended with another path or site, and had values up to fourfold, or 1.5 eV, apart. RPBE has no dispersion term, so can put a state that dispersion binds, as it does a large adsorbed molecule, far too high. The methods' agreement is therefore also counted without it. A value “on a cluster” is a hybrid's on the slab, corrected to the named method on a cluster that is cut from it, and so isn't independent of that hybrid's."], "members": [{"member": "Cl (monomer)", "r²SCAN+rVV10": 0.68, "CCSD(T) on a cluster": 0.73, "HSE06-D3(BJ)": 0.72, "rev-vdW-DF2": 0.6, "RPBE": 0.78, "ωB97M-V on a cluster": 0.69}, {"member": "H (monomer)", "r²SCAN+rVV10": 0.6, "CCSD(T) on a cluster": 0.76, "HSE06-D3(BJ)": 0.69, "rev-vdW-DF2": 0.59, "RPBE": 0.58, "ωB97M-V on a cluster": 0.75}, {"member": "OiPr (monomer)", "r²SCAN+rVV10": 1.4, "HSE06-D3(BJ)": 1.31, "rev-vdW-DF2": 1.27, "RPBE": 0.58, "ωB97M-V on a cluster": 1.33}], "agreement": {"margin": 0.03, "all methods but CCSD(T) on a cluster and RPBE and ωB97M-V on a cluster": {"on_each_member's_sign": {"agree": 3, "disagree": 0}, "on_each_pair's_order": {"agree": 2, "disagree": 0, "too_close_to_tell": 1}}, "all methods": {"on_each_member's_sign": {"agree": 3, "disagree": 0}, "on_each_pair's_order": {"agree": 0, "disagree": 2, "too_close_to_tell": 1}}, "HSE06-D3(BJ) against r²SCAN+rVV10": {"on_each_member's_sign": {"agree": 3, "disagree": 0}, "on_each_pair's_order": {"agree": 2, "disagree": 0, "too_close_to_tell": 1}, "mean_difference": 0.0133, "mean_absolute_difference_as_percent_of_the_mean_size": 8.2, "mean_absolute_difference_in_changes_between_members_as_percent_of_their_mean_size": 22.5}, "rev-vdW-DF2 against r²SCAN+rVV10": {"on_each_member's_sign": {"agree": 3, "disagree": 0}, "on_each_pair's_order": {"agree": 2, "disagree": 0, "too_close_to_tell": 1}, "mean_difference": -0.0733, "mean_absolute_difference_as_percent_of_the_mean_size": 8.2, "mean_absolute_difference_in_changes_between_members_as_percent_of_their_mean_size": 15.0}, "RPBE against r²SCAN+rVV10": {"on_each_member's_sign": {"agree": 3, "disagree": 0}, "on_each_pair's_order": {"agree": 1, "disagree": 1, "too_close_to_tell": 1}, "mean_difference": -0.247, "mean_absolute_difference_as_percent_of_the_mean_size": 35.1, "mean_absolute_difference_in_changes_between_members_as_percent_of_their_mean_size": 115.0}, "ωB97M-V on a cluster against r²SCAN+rVV10": {"on_each_member's_sign": {"agree": 3, "disagree": 0}, "on_each_pair's_order": {"agree": 2, "disagree": 1}, "mean_difference": 0.03, "mean_absolute_difference_as_percent_of_the_mean_size": 8.6, "mean_absolute_difference_in_changes_between_members_as_percent_of_their_mean_size": 27.5}, "CCSD(T) on a cluster against r²SCAN+rVV10": {"on_each_member's_sign": {"agree": 2, "disagree": 0}, "on_each_pair's_order": {"agree": 0, "disagree": 0, "too_close_to_tell": 1}, "mean_difference": 0.105, "mean_absolute_difference_as_percent_of_the_mean_size": 16.4, "mean_absolute_difference_in_changes_between_members_as_percent_of_their_mean_size": 137.5}}}, {"quantity": "the saddle's energy from the gas, in eV", "methods_and_checks": ["Plane-wave PAW DFT on slabs in VASP 6.6.1, with no zero-point terms. A learned potential proposed the structures, r²SCAN+rVV10 converged them, and any other method is a single point on those. This sort of step missed our check against measurements. Against 4 measured apparent activation energies, of silanes with silica's OH and of water with Al–CH₃, with zero-point terms added, r²SCAN+rVV10 was off by 0.27 eV on average (31% of their mean size), and too low in 2. On the same structures the error was 0.26 eV (30%) in HSE06-D3(BJ), 0.28 eV (33%) in rev-vdW-DF2, 0.48 eV (56%) in RPBE. Of 5 differences over 0.3 eV between those cases, r²SCAN+rVV10 had the right sign in 3, and was off by 0.45 eV (55%) on average. One reference was measured in supercritical CO₂, and one is our slope through two measured rates. No barrier of a metal precursor, or on a nitride, was checked. As a rough test of energies, one molecule's ligand exchanges in r²SCAN+rVV10 released this share of a whole cycle's measured heat, which includes the film's condensation: 72% for Al₂O₃. These checks, and any counts of repeated searches, are from calculations in our DFT code, another code. On our DFT code's structures for 81 cases, VASP's barriers and energies differed from that code's by a mean 0.016 eV in r²SCAN+rVV10 (1.4% of their mean size), by 0.009 eV or less in HSE06-D3(BJ) and RPBE (under 1%), and by 0.031 eV in rev-vdW-DF2 (3%). In the 38 quickest of 64 cases that were repeated whole, r²SCAN+rVV10's values differed by a median 0.013 eV (1%). But three of those searches ended with another path or site, and had values up to fourfold, or 1.5 eV, apart. RPBE has no dispersion term, so can put a state that dispersion binds, as it does a large adsorbed molecule, far too high. The methods' agreement is therefore also counted without it. A value “on a cluster” is a hybrid's on the slab, corrected to the named method on a cluster that is cut from it, and so isn't independent of that hybrid's."], "members": [{"member": "Cl (monomer)", "r²SCAN+rVV10": -0.81, "CCSD(T) on a cluster": -0.73, "HSE06-D3(BJ)": -0.78, "rev-vdW-DF2": -0.7, "RPBE": 0.27, "ωB97M-V on a cluster": -0.77}, {"member": "H (monomer)", "r²SCAN+rVV10": -0.76, "CCSD(T) on a cluster": -0.58, "HSE06-D3(BJ)": -0.68, "rev-vdW-DF2": -0.6, "RPBE": -0.02, "ωB97M-V on a cluster": -0.59}, {"member": "OiPr (monomer)", "r²SCAN+rVV10": -1.43, "HSE06-D3(BJ)": -1.35, "rev-vdW-DF2": -1.27, "RPBE": -0.05, "ωB97M-V on a cluster": -1.27}], "agreement": {"margin": 0.03, "all methods but CCSD(T) on a cluster and RPBE and ωB97M-V on a cluster": {"on_each_member's_sign": {"agree": 3, "disagree": 0}, "on_each_pair's_order": {"agree": 3, "disagree": 0}}, "all methods": {"on_each_member's_sign": {"agree": 1, "disagree": 1, "too_close_to_tell": 1}, "on_each_pair's_order": {"agree": 1, "disagree": 1, "too_close_to_tell": 1}}, "HSE06-D3(BJ) against r²SCAN+rVV10": {"on_each_member's_sign": {"agree": 3, "disagree": 0}, "on_each_pair's_order": {"agree": 3, "disagree": 0}, "mean_difference": 0.0633, "mean_absolute_difference_as_percent_of_the_mean_size": 6.3, "mean_absolute_difference_in_changes_between_members_as_percent_of_their_mean_size": 7.5}, "rev-vdW-DF2 against r²SCAN+rVV10": {"on_each_member's_sign": {"agree": 3, "disagree": 0}, "on_each_pair's_order": {"agree": 3, "disagree": 0}, "mean_difference": 0.143, "mean_absolute_difference_as_percent_of_the_mean_size": 14.3, "mean_absolute_difference_in_changes_between_members_as_percent_of_their_mean_size": 7.5}, "RPBE against r²SCAN+rVV10": {"on_each_member's_sign": {"agree": 1, "disagree": 1, "too_close_to_tell": 1}, "on_each_pair's_order": {"agree": 1, "disagree": 1, "too_close_to_tell": 1}, "mean_difference": 1.07, "mean_absolute_difference_as_percent_of_the_mean_size": 106.7, "mean_absolute_difference_in_changes_between_members_as_percent_of_their_mean_size": 95.5}, "ωB97M-V on a cluster against r²SCAN+rVV10": {"on_each_member's_sign": {"agree": 3, "disagree": 0}, "on_each_pair's_order": {"agree": 3, "disagree": 0}, "mean_difference": 0.123, "mean_absolute_difference_as_percent_of_the_mean_size": 12.3, "mean_absolute_difference_in_changes_between_members_as_percent_of_their_mean_size": 19.4}, "CCSD(T) on a cluster against r²SCAN+rVV10": {"on_each_member's_sign": {"agree": 2, "disagree": 0}, "on_each_pair's_order": {"agree": 1, "disagree": 0}, "mean_difference": 0.13, "mean_absolute_difference_as_percent_of_the_mean_size": 16.6, "mean_absolute_difference_in_changes_between_members_as_percent_of_their_mean_size": 200.0}}}, {"quantity": "the adsorption energy, in eV", "methods_and_checks": ["Plane-wave PAW DFT on slabs in VASP 6.6.1, with no zero-point terms. A learned potential proposed the structures, r²SCAN+rVV10 converged them, and any other method is a single point on those. This sort of step missed our check against measurements. Against 4 measured apparent activation energies, of silanes with silica's OH and of water with Al–CH₃, with zero-point terms added, r²SCAN+rVV10 was off by 0.27 eV on average (31% of their mean size), and too low in 2. On the same structures the error was 0.26 eV (30%) in HSE06-D3(BJ), 0.28 eV (33%) in rev-vdW-DF2, 0.48 eV (56%) in RPBE. Of 5 differences over 0.3 eV between those cases, r²SCAN+rVV10 had the right sign in 3, and was off by 0.45 eV (55%) on average. One reference was measured in supercritical CO₂, and one is our slope through two measured rates. No barrier of a metal precursor, or on a nitride, was checked. As a rough test of energies, one molecule's ligand exchanges in r²SCAN+rVV10 released this share of a whole cycle's measured heat, which includes the film's condensation: 72% for Al₂O₃. These checks, and any counts of repeated searches, are from calculations in our DFT code, another code. On our DFT code's structures for 81 cases, VASP's barriers and energies differed from that code's by a mean 0.016 eV in r²SCAN+rVV10 (1.4% of their mean size), by 0.009 eV or less in HSE06-D3(BJ) and RPBE (under 1%), and by 0.031 eV in rev-vdW-DF2 (3%). In the 38 quickest of 64 cases that were repeated whole, r²SCAN+rVV10's values differed by a median 0.013 eV (1%). But three of those searches ended with another path or site, and had values up to fourfold, or 1.5 eV, apart. RPBE has no dispersion term, so can put a state that dispersion binds, as it does a large adsorbed molecule, far too high. The methods' agreement is therefore also counted without it. A value “on a cluster” is a hybrid's on the slab, corrected to the named method on a cluster that is cut from it, and so isn't independent of that hybrid's."], "members": [{"member": "Cl (monomer)", "r²SCAN+rVV10": -1.47, "CCSD(T) on a cluster": -1.46, "HSE06-D3(BJ)": -1.47, "rev-vdW-DF2": -1.29, "RPBE": -0.51, "ωB97M-V on a cluster": -1.46}, {"member": "H (monomer)", "r²SCAN+rVV10": -1.36, "CCSD(T) on a cluster": -1.34, "HSE06-D3(BJ)": -1.37, "rev-vdW-DF2": -1.19, "RPBE": -0.6, "ωB97M-V on a cluster": -1.34}, {"member": "OiPr (monomer)", "r²SCAN+rVV10": -1.67, "HSE06-D3(BJ)": -1.61, "rev-vdW-DF2": -1.46, "RPBE": -0.31, "ωB97M-V on a cluster": -1.62}], "agreement": {"margin": 0.03, "all methods but CCSD(T) on a cluster and RPBE and ωB97M-V on a cluster": {"on_each_member's_sign": {"agree": 3, "disagree": 0}, "on_each_pair's_order": {"agree": 3, "disagree": 0}}, "all methods": {"on_each_member's_sign": {"agree": 3, "disagree": 0}, "on_each_pair's_order": {"agree": 0, "disagree": 3}}, "HSE06-D3(BJ) against r²SCAN+rVV10": {"on_each_member's_sign": {"agree": 3, "disagree": 0}, "on_each_pair's_order": {"agree": 3, "disagree": 0}, "mean_difference": 0.0167, "mean_absolute_difference_as_percent_of_the_mean_size": 1.6, "mean_absolute_difference_in_changes_between_members_as_percent_of_their_mean_size": 22.6}, "rev-vdW-DF2 against r²SCAN+rVV10": {"on_each_member's_sign": {"agree": 3, "disagree": 0}, "on_each_pair's_order": {"agree": 3, "disagree": 0}, "mean_difference": 0.187, "mean_absolute_difference_as_percent_of_the_mean_size": 12.4, "mean_absolute_difference_in_changes_between_members_as_percent_of_their_mean_size": 12.9}, "RPBE against r²SCAN+rVV10": {"on_each_member's_sign": {"agree": 3, "disagree": 0}, "on_each_pair's_order": {"agree": 0, "disagree": 3}, "mean_difference": 1.03, "mean_absolute_difference_as_percent_of_the_mean_size": 68.4, "mean_absolute_difference_in_changes_between_members_as_percent_of_their_mean_size": 193.5}, "ωB97M-V on a cluster against r²SCAN+rVV10": {"on_each_member's_sign": {"agree": 3, "disagree": 0}, "on_each_pair's_order": {"agree": 3, "disagree": 0}, "mean_difference": 0.0267, "mean_absolute_difference_as_percent_of_the_mean_size": 1.8, "mean_absolute_difference_in_changes_between_members_as_percent_of_their_mean_size": 12.9}, "CCSD(T) on a cluster against r²SCAN+rVV10": {"on_each_member's_sign": {"agree": 2, "disagree": 0}, "on_each_pair's_order": {"agree": 1, "disagree": 0}, "mean_difference": 0.015, "mean_absolute_difference_as_percent_of_the_mean_size": 1.1, "mean_absolute_difference_in_changes_between_members_as_percent_of_their_mean_size": 9.1}}}, {"quantity": "the reaction energy, in eV", "methods_and_checks": ["Plane-wave PAW DFT on slabs in VASP 6.6.1, with no zero-point terms. A learned potential proposed the structures, r²SCAN+rVV10 converged them, and any other method is a single point on those. This sort of step missed our check against measurements. Against 4 measured apparent activation energies, of silanes with silica's OH and of water with Al–CH₃, with zero-point terms added, r²SCAN+rVV10 was off by 0.27 eV on average (31% of their mean size), and too low in 2. On the same structures the error was 0.26 eV (30%) in HSE06-D3(BJ), 0.28 eV (33%) in rev-vdW-DF2, 0.48 eV (56%) in RPBE. Of 5 differences over 0.3 eV between those cases, r²SCAN+rVV10 had the right sign in 3, and was off by 0.45 eV (55%) on average. One reference was measured in supercritical CO₂, and one is our slope through two measured rates. No barrier of a metal precursor, or on a nitride, was checked. As a rough test of energies, one molecule's ligand exchanges in r²SCAN+rVV10 released this share of a whole cycle's measured heat, which includes the film's condensation: 72% for Al₂O₃. These checks, and any counts of repeated searches, are from calculations in our DFT code, another code. On our DFT code's structures for 81 cases, VASP's barriers and energies differed from that code's by a mean 0.016 eV in r²SCAN+rVV10 (1.4% of their mean size), by 0.009 eV or less in HSE06-D3(BJ) and RPBE (under 1%), and by 0.031 eV in rev-vdW-DF2 (3%). In the 38 quickest of 64 cases that were repeated whole, r²SCAN+rVV10's values differed by a median 0.013 eV (1%). But three of those searches ended with another path or site, and had values up to fourfold, or 1.5 eV, apart. RPBE has no dispersion term, so can put a state that dispersion binds, as it does a large adsorbed molecule, far too high. The methods' agreement is therefore also counted without it. A value “on a cluster” is a hybrid's on the slab, corrected to the named method on a cluster that is cut from it, and so isn't independent of that hybrid's."], "members": [{"member": "Cl (monomer)", "r²SCAN+rVV10": -0.79, "CCSD(T) on a cluster": -0.88, "HSE06-D3(BJ)": -0.74, "rev-vdW-DF2": -0.69, "RPBE": -0.1, "ωB97M-V on a cluster": -0.82}, {"member": "H (monomer)", "r²SCAN+rVV10": -2.54, "HSE06-D3(BJ)": -2.37, "rev-vdW-DF2": -2.33, "RPBE": -1.64}, {"member": "OiPr (monomer)", "r²SCAN+rVV10": -1.17, "HSE06-D3(BJ)": -1.16, "rev-vdW-DF2": -1.0, "RPBE": -0.52}], "agreement": {"margin": 0.03, "all methods but CCSD(T) on a cluster and RPBE and ωB97M-V on a cluster": {"on_each_member's_sign": {"agree": 3, "disagree": 0}, "on_each_pair's_order": {"agree": 3, "disagree": 0}}, "all methods": {"on_each_member's_sign": {"agree": 3, "disagree": 0}, "on_each_pair's_order": {"agree": 3, "disagree": 0}}, "HSE06-D3(BJ) against r²SCAN+rVV10": {"on_each_member's_sign": {"agree": 3, "disagree": 0}, "on_each_pair's_order": {"agree": 3, "disagree": 0}, "mean_difference": 0.0767, "mean_absolute_difference_as_percent_of_the_mean_size": 5.1, "mean_absolute_difference_in_changes_between_members_as_percent_of_their_mean_size": 9.1}, "rev-vdW-DF2 against r²SCAN+rVV10": {"on_each_member's_sign": {"agree": 3, "disagree": 0}, "on_each_pair's_order": {"agree": 3, "disagree": 0}, "mean_difference": 0.16, "mean_absolute_difference_as_percent_of_the_mean_size": 10.7, "mean_absolute_difference_in_changes_between_members_as_percent_of_their_mean_size": 6.3}, "RPBE against r²SCAN+rVV10": {"on_each_member's_sign": {"agree": 3, "disagree": 0}, "on_each_pair's_order": {"agree": 3, "disagree": 0}, "mean_difference": 0.747, "mean_absolute_difference_as_percent_of_the_mean_size": 49.8, "mean_absolute_difference_in_changes_between_members_as_percent_of_their_mean_size": 14.3}}}]}